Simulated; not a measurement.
{"formula": "CuAlGeS4", "space_group": "I-4", "property": "point defect", "of": {"defect": "N on S's site"}, "method": {"name": "HSE06 supercell at one k-point, with the atoms held where r²SCAN left them after a search in PBEsol, and corrected for its size", "program": "VASP 6.6.1, with our DFT code for the band gap and the permittivities, and pydefect 0.10.1 for the correction"}, "notes": ["Charges from +1 to −1 were calculated, in a supercell of 56 atoms whose images lie 10.7 Å apart. There, at one mean-value k-point, away from Γ, VASP relaxed nine defect structures with PBEsol, and then, with r²SCAN, the best at each charge that the defect held. A relaxation stops, often at its first step in the second functional, once it is predicted to gain under 4 meV more in the first or 8 meV in the second, and that gain is counted. One that runs out of steps may have up to 50 meV left. The size correction (after Kumagai and Oba) uses a static permittivity of 7.8 to 9.2 by axis.", "Only the nearest neighbours are listed, so longer bonds may be left out.", "The remaining notes are on the crystal's structure and ground state.", "r²SCAN puts Cu's and Ag's filled d levels too high, so such a compound's gap is typically 0.6 to 1.1 eV too narrow, and can close."], "caution": "Some of these results are doubtful; see the notes after them.", "structure": {"cell": {"a": 5.338, "c": 10.031}, "sites": [["Cu", "2a", 0, 0, 0], ["Al", "2b", 0, 0, 0.5], ["Ge", "2c", 0, 0.5, 0.25], ["S", "8g", 0.2452, 0.2498, 0.3719]], "relaxed_in": "r²SCAN", "starting_structure": "a calculated one, made by putting other elements into a structure from the Materials Project or the Crystallography Open Database and relaxing it with the learned potential PET-OMat"}, "values": {"host_band_gap_eV": 2.97, "stable_charges": [0, -1], "transition_levels": [{"charges": "0/-1", "above_valence_band_eV": 1.08, "below_conduction_band_eV": 1.89}]}, "ground_state": {"method": "r²SCAN", "program": "our DFT code", "energy_above_hull_meV_per_atom": 0, "magnetic_order": "none"}, "notes_on_the_results": {"notes": ["VASP then ran HSE06 on three of the defect's structures and on the perfect cell, with the atoms held. Those are the states that were stable in r²SCAN or might become so, and the hybrid hasn't tested any other charge. The valence-band top is the perfect cell's highest level, moved by r²SCAN's step from its k-point to the true top, and the gap of 3.0 eV is HSE06's by our DFT code.", "As the Fermi level rises through the gap, the defect's charge goes from 0 to −1. (0/−1) lies 1.08 eV above the valence-band top and 1.89 eV below the conduction-band bottom. No positive state was found to be stable in the gap.", "Counting from the valence-band top, the study from r²SCAN's energies, in the same gap, has (0/−1) at 1.17 eV.", "At a charge of −1, it has 1 Ge at 1.79 Å, 1 Al at 1.80 Å and 1 Cu at 1.98 Å, where S had 1 Ge at 2.23 Å, 1 Al at 2.27 Å and 1 Cu at 2.30 Å, and lies 0.4 Å off the site. At a charge of 0, with one unpaired electron and 83% of the atoms' spin on one Cu and one N, it has 1 Ge at 1.84 Å, 1 Al at 1.85 Å and 1 Cu at 1.89 Å, where S had 1 Ge at 2.23 Å, 1 Al at 2.27 Å and 1 Cu at 2.30 Å, and lies 0.5 Å off the site.", "HSE06 often makes so wide a gap too narrow, by a few tenths of an eV or, in the widest, by over 2 eV, so levels may lie further from one edge or both than is given, and one just inside the true gap may be missed."], "on_the_method": {"known_error": "Only two deep acceptors' levels were checked, which were 0.06 and 0.13 eV deeper than measured."}}, "run_times": {"this_property": ["Our DFT code, r²SCAN single point (7 atoms, 75 k-points): 5 s on 4 vCPUs (AMD EPYC).", "Our DFT code, HSE06 single point with band energies (7 atoms, 75 k-points, bands at 5 k-points): 46 s on 16 vCPUs (AMD EPYC).", "Our DFT code, r²SCAN single point with band energies (7 atoms, 128 k-points, bands at 4 k-points): 8 s on 4 vCPUs (Intel Xeon).", "Our DFT code, r²SCAN DFPT Γ-point phonons, permittivity and Born charges with their ground state (7 atoms, 5×5×5 k-mesh, further k-points of its own for the field's response): 20 s on 16 vCPUs (AMD EPYC).", "pydefect, finite-size charge corrections, 15 runs: 2 to 3 s each on 4 vCPUs (AMD EPYC), summing to 36 s.", "Its runs, timed or not, include those on the perfect crystal, and the semilocal search for the defect's structures."]}}